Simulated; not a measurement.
{"formula": "Rb3LaU2Se6", "space_group": "C2/m", "property": "relaxed structure and formation energy", "method": {"name": "r²SCAN+rVV10", "program": "dft", "known_error": "On compounds of Pa to Cm in our tests, with or without rVV10, it missed over 50 measured formation enthalpies by 0.07 to 0.08 eV per atom and 147 volumes by 2.2% on average. Its competing phases and elements may have used any of our builds. Put on one zero, their energies agreed within 0.13 meV per atom in nine of ten, but about one magnetic run in fifty ended in another state."}, "notes": ["A learned potential took the relaxation's first steps, and DFT finished it. No distortion of lower symmetry was looked for, except any that an order of spins or orbitals brings, so the crystal may be unstable against one.", "The values with spin–orbit coupling rest on a further run, with no atom moved and the spins started along c. All the others leave it out. With Pa to Cm we haven't tested the coupling's effect on the formation energy against measurement, and it can differ much between functionals and between programs.", "The hull is built from a list of measured and predicted phases of these elements, in the same method. Most of those were relaxed by a learned potential and then loosely by DFT, which in a few left the potential's cell as it was.", "In our tests the cohesive energies of Th to Cm missed by up to 1 eV per atom.", "A label such as Rb1 counts that element's sites, in the structure's order.", "The formation energy is relative to bcc Rb, double hcp La, α-U and trigonal Se.", "Our list of phases has no other structure of this formula, so none was compared.", "A partly filled 5f shell has several states in r²SCAN, and a calculation can end in one that is up to 0.1 eV per atom above the lowest, with another gap and another ranking of the magnetic orders.", "The moments on uranium are the spins alone, without the orbital moment, which opposes the spin and is usually as large or larger. The real moments on uranium, and their order, may be quite different, or they may vanish.", "Uranium has no stable isotope, so this crystal is radioactive.", "Its two gaps alone don't show whether spin–orbit coupling has inverted the bands.", "With spin–orbit coupling a gap in r²SCAN+rVV10 is usually too narrow, unless the bands are inverted, so it needn't be nearer the real one than the gap without.", "r²SCAN+rVV10 can choose the wrong magnetic order, or give one to a crystal that really has none."], "caution": "Some of these results are doubtful; see the notes after them.", "structure": {"cell": {"a": 7.562, "b": 13.094, "c": 8.3, "beta": 107.68}, "sites": [["Rb", "2a", 0, 0, 0], ["Rb", "4g", 0, 0.3348, 0], ["La", "2d", 0, 0.5, 0.5], ["U", "4h", 0, 0.1667, 0.5], ["Se", "4i", 0.2291, 0, 0.7032], ["Se", "8j", 0.2373, 0.3306, 0.7037]], "relaxed_in": "r²SCAN+rVV10", "before_relaxation": {"source": "a calculated one from the Alexandria database", "space_group": "C2/m", "cell": {"a": 7.506, "b": 13.001, "c": 8.418, "beta": 107.31}, "sites": [["Rb", "2a", 0, 0, 0], ["Rb", "4g", 0, 0.3353, 0], ["La", "2d", 0, 0.5, 0.5], ["U", "4h", 0, 0.1669, 0.5], ["Se", "4i", 0.2222, 0, 0.699], ["Se", "8j", 0.2387, 0.328, 0.6995]]}}, "values": {"formation_energy_eV_per_atom": -1.774, "energy_above_hull_meV_per_atom": 0, "cohesive_energy_eV_per_atom": 4.69, "band_gap_eV": 0.26, "gap_is_direct": true, "least_direct_gap_eV": 0.26, "density_g_per_cm3": 5.71, "volume_Å3_per_atom": 32.62, "magnetic_order": "ferromagnetic", "kind_of_order_is_decided_in_this_method": false, "net_moment_μB_per_formula_unit": 6.0, "formation_energy_with_spin_orbit_eV_per_atom": -1.756, "band_gap_with_spin_orbit_eV": 0.1, "dimensions_of_bonding": 3, "is_polar": false, "nearest_neighbours_Å": {"U–Se": 2.97, "La–Se": 3.02, "Rb–Se": 3.41}, "neighbours": {"Rb1": "6 Se (2 at 3.41 and 4 at 3.46 Å) [RbSe₆ octahedron, angles 78 to 102°]", "Rb2": "6 Se (2 at 3.42, 2 at 3.45 and 2 at 3.46 Å) [RbSe₆ octahedron, angles 78 to 102°]", "La": "6 Se (2 at 3.02 and 4 at 3.03 Å) [LaSe₆ octahedron, angles 86 to 94°]", "U": "6 Se at 2.97 Å [USe₆ octahedron, angles 86 to 93°]", "Se1": "2 U at 2.97 Å, 1 La at 3.02 Å and 3 Rb (1 at 3.41 and 2 at 3.45 Å)", "Se2": "2 U at 2.97 Å, 1 La at 3.03 Å and 3 Rb (1 at 3.42 and 2 at 3.46 Å)"}, "lowest_mixture_of_other_formulas": [{"formula": "RbUSe2", "space_group": "R-3m", "share_of_atoms": 0.667, "formation_energy_eV_per_atom": -1.616, "structure_is_from": "Alexandria"}, {"formula": "RbLaSe2", "space_group": "R-3m", "share_of_atoms": 0.333, "formation_energy_eV_per_atom": -2.088, "structure_is_from": "the Materials Project"}], "energy_above_that_mixture_meV_per_atom": -1}, "notes_on_the_results": {"notes": ["Through its 6 Se, La shares edges with 6 U. Through its 6 Se, U shares edges with 3 La and 3 U. That count leaves out Rb.", "The magnetic order is undecided, since an order that lay near or below parallel spins in rougher runs has no final run on this structure.", "The band gap is direct, at the zone-boundary point k = (0, 1, 0). Both edges of the gap belong to the majority spin. r²SCAN puts the filled 5f levels of uranium too high and the empty ones too low, so the real gap may be much wider than r²SCAN's. Here k is in the reciprocal axes of the conventional cell."]}, "run_times": {"relaxation_and_ground_state": ["The learned potential PET-OMat, first guess at the structure, which DFT may not use (12 atoms): 10 s on 4 vCPUs (Intel Xeon).", "r²SCAN+rVV10 single point (12 atoms, 3×3×3 k-mesh, spin-polarised): 4.5 min on 4 vCPUs (AMD EPYC).", "r²SCAN+rVV10 single point, 13 runs (spin-polarised): from 33 s (12 atoms, 48 k-points, light settings) to 5.1 min (24 atoms, 24 k-points, light settings) on 16 vCPUs, summing to 22 min.", "r²SCAN+rVV10 relaxation, with its SCF unconverged, 2 runs (spin-polarised): 2.4 min (12 atoms, 48 k-points) and 6.0 min (24 atoms, 32 k-points) on 16 vCPUs (Intel Xeon).", "r²SCAN+rVV10 relaxation, 3 runs (12 atoms, spin-polarised): from 3.3 min (100 k-points, 4 steps) to 14 min (48 k-points, 6 steps) on 16 vCPUs (Intel Xeon), summing to 21 min.", "r²SCAN+rVV10 relaxation (24 atoms, 32 k-points, spin-polarised, 4 steps): 23 min on 32 vCPUs (Intel Xeon).", "r²SCAN+rVV10 single point (12 atoms, 48 k-points, light settings): 10 s on 4 vCPUs (Intel Xeon).", "r²SCAN+rVV10 single point, 8 runs (spin-polarised): from 25 s (24 atoms, 32 k-points, light settings) to 2.7 min (24 atoms, 48 k-points) on 16 vCPUs, summing to 8.9 min.", "r²SCAN+rVV10 single point with band energies, 3 runs (12 atoms, spin-polarised): from 58 s (48 k-points, bands at 12 k-points) to 92 s (100 k-points, bands at 59 k-points) on 16 vCPUs (Intel Xeon), summing to 3.9 min.", "r²SCAN+rVV10+SOC single point with band energies, 2 runs (12 atoms, 48 k-points): 2.6 min (with a search for the band edges over many further k-points) and 3.3 min (bands at 12 k-points) on 16 vCPUs (Intel Xeon).", "Together these used 32 vCPU-hours."]}}